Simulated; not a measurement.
{"formula": "FrAgCu2Cl4", "space_group": "I222", "property": "orbital make-up of the electronic states", "method": {"name": "r²SCAN+rVV10, with Löwdin's projections of the states", "program": "our DFT code", "known_error": "In our tests on 61 crystals, our DFT code and VASP agreed within 0.05 eV on a centre and 1 point on a share nine times in ten, but another choice of orbitals often changes a share by 10 to 60% of itself, and typically moves a centre by 0.1 eV, or by 0.3 for an early metal's d and 0.7 for a metal's p."}, "notes": ["Our DFT code projects the states on free atoms' orbitals, made orthogonal by Löwdin's method, and our own script averages over energy, so counts and shares are approximate.", "A shell's centre is the mean energy of the middle 80% of its filled states, over all its element's atoms, and its marks are the means around their 10% and 90% points. Its count includes its share of the bonds, so a formally empty shell has one too.", "Energies are from the valence-band top, and states are counted down to −12 eV, or −17 for Cl 3p. A shell may have gaps between its marks, so its centre is a mean and needn't be a level. Weight in a distant band can pull a mark far out, and the centre too.", "The shares of the highest filled and the lowest empty state are means over any states that are degenerate with them. Those within 0.3 eV can differ, since a flatter band nearby can outweigh that state.", "The values leave out spin–orbit coupling.", "The remaining notes are on the crystal's structure and ground state.", "Nearly all the compounds of Fr from which the hull is built are copies of like elements' compounds, so a missing competing phase is likelier than usual.", "r²SCAN binds monovalent Cu in halides too weakly against divalent Cu and the metal, by 0.3 to 0.5 eV for each Cu atom in our tests against measurement. So it makes the real CuCl, CuBr and CuI unstable, and halides with less Cu too stable.", "r²SCAN+rVV10 puts Cu's and Ag's filled d levels too high, so such a compound's gap is typically 1 to 2 eV too narrow, and can close."], "caution": "Some of these results are doubtful; see the notes after them.", "values": {"filled_shells": {"Ag 4d": {"electrons_per_atom": 9.9, "centre_eV": -2.61, "lower_mark_eV": -4.3, "upper_mark_eV": -1.5}, "Cu 3d": {"electrons_per_atom": 9.7, "centre_eV": -1.14, "lower_mark_eV": -3.0, "upper_mark_eV": -0.5}, "Cl 3p": {"electrons_per_atom": 5.6, "centre_eV": -3.68, "lower_mark_eV": -5.1, "upper_mark_eV": -1.3}}, "shares_within_0.3_eV_of_the_valence_band_top_percent": {"Cu 3d": 69, "Cl 3p": 19, "Ag 4d": 2, "the rest": 10}, "shares_within_0.3_eV_of_the_conduction_band_bottom_percent": {"Cu 3d": 13, "Cl 3p": 13, "the rest": 74}, "shares_of_the_highest_filled_state_percent": {"Cu 3d": 69, "Cl 3p": 21, "Ag 4d": 1, "the rest": 10}, "shares_of_the_lowest_empty_state_percent": {"Cu 3d": 15, "Cl 3p": 11, "the rest": 75}}, "structure": {"cell": {"a": 6.297, "b": 8.328, "c": 8.712}, "sites": [["Fr", "2a", 0, 0, 0], ["Ag", "2c", 0, 0, 0.5], ["Cu", "4j", 0, 0.5, 0.1493], ["Cl", "8k", 0.2493, 0.3306, 0.8264]], "relaxed_in": "r²SCAN+rVV10", "starting_structure": "a guess, made by putting other elements into another crystal's structure, with its cell estimated from like compounds, by learned potentials and a fit to DFT's volumes"}, "ground_state": {"method": "r²SCAN+rVV10", "program": "our DFT code", "energy_above_hull_meV_per_atom": 61, "magnetic_order": "none"}, "notes_on_the_results": {"notes": ["The rest of the states lies in shells that aren't named, such as most elements' outer s, or in no orbital, as between the atoms. At the conduction-band bottom it is so large that the named shells are a poor description. Most metals' empty p shells aren't projected on, so their neighbours' counts and shares take in part of that weight."]}, "run_times": {"this_property": ["Our DFT code, r²SCAN+rVV10 single point with density of states (8 atoms, 5×5×5 k-mesh, 11×11×11 k-mesh for the density of states): 74 s on 16 vCPUs (Intel Xeon)."]}}